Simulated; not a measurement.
{"conductor": "Zn (hcp)", "grain_boundary": "asymmetric 70° boundary (-1 -4 5 14)/(3 -2 -1 0)", "series": ["Asymmetric high-angle grain boundaries in Zn (hcp)"], "method_of_the_energies": "Plane-wave PAW DFT in our DFT code, at 0 K, without vibrations or spin–orbit coupling. The periodic cell has 214 atoms, and two boundaries about 15 Å apart, which an inversion makes alike. r²SCAN relaxed its atoms (to 0.015 eV/Å, on a coarser mesh, and without the program's test for saddles) and its third vector. The energies are single points on a mesh of 96 k-points in the whole zone, in 2 layers along the normal, with a Gaussian smearing of 0.15 eV extrapolated to none, and with the search for lower electronic states on. Those in PBEsol and RPBE are on r²SCAN's structures, scaled evenly to each method's own bulk volume. The plane waves fade out smoothly around 450 eV in r²SCAN, 450 eV in PBEsol and 450 eV in RPBE. The boundary's energy is the excess over the perfect crystal, strained as each grain is, on the same k-points in the plane, so that much of their error cancels.", "method_of_the_resistance": "Landauer transmission at zero bias between two semi-infinite perfect crystals, from plane-wave PAW DFT in our DFT code, in r²SCAN, PBEsol and LAK (the meta-GGA of Lebeda, Aschebrock and Kümmel), all on one structure. The junction's potential comes from a slab of 318 atoms, with about 15 Å or more of each crystal, k-points that span 38 Å or more, a Gaussian smearing of 0.1 eV and no search for lower electronic states. Each crystal's potential comes from a bulk run of its own. The plane waves fade out smoothly around 360 eV in r²SCAN, 300 eV in PBEsol and 570 eV in LAK. The conductance per area, G, is averaged over the electrons' energies at 300 K, with the atoms at rest, and is summed over 50 inequivalent k-points in r²SCAN, on a fixed mesh of 12×8. With G₁ and G₂ the perfect crystals' ballistic conductances, the specific resistance is 1/G − (1/G₁ + 1/G₂)/2, a formula that takes the arriving electrons' directions to be randomised. 1 fΩ m² is 10⁻¹⁵ Ω m². The junction is one boundary of the periodic cell, cut midway to the next on each side, and not relaxed again. The program's second, refined self-consistent run was left out.", "structure_found_by": "Learned potentials only proposed the structures. 2 independent searches, and one more from their best, made 2,062 trials on the learned NEP89 and PET-MAD-XS, many with annealing, that varied the grains' slide and the boundary's number of atoms. The learned PET-MAD ranked the best. r²SCAN relaxed 3 candidates, and this is the lowest that ended soundly, as the relaxation's mesh ranked them. No larger repeat was tried, and the search kept the boundary to a layer about 10 Å thick.", "tests": "These tests began from our usual meshes, which have a single layer of k-points along the normal. We tested one randomly drawn high-angle boundary in each of nine conductors, in r²SCAN. Grains about 1.7 times as thick changed the energy by at most 3%. Outside MoSi2, they changed the resistance by 4% in Cu and by under 2% in the rest. In six, 18 Å of each crystal in place of 11, and a finer sum over k-points, each changed the resistance by under 1%. MoSi2's changed by 7% with a longer slab and by 2% with a finer sum. Searches twice as long, from other seeds, changed the energy by at most 1.9% for eight boundaries in elemental metals and eight in compounds, but two of their resistances by 5 and 9%. For one boundary each in CoAl, RhAl, IrAl, NiSi and NiSi2, 22 Å of each crystal in place of 15 changed the resistance by at most 0.4%, though a crystal's potential had strayed by up to 0.5 eV. On 15 ordered grain boundaries in 11 conductors, 25 Å of each crystal in the slab changed the resistance by at most 0.5%. As a second code, SIESTA with TBtrans repeated 21 of our smaller general boundaries and faults in PBEsol, on the same structures and by the same formula. Of those, 9 had guests, and all were drawn at random. Our DFT code's whole resistance differed from SIESTA's by a median 0.9%, and by at most 19%.", "lab_check": "This method missed its lab check. As a share of what measured polycrystals show for each boundary crossed, which is itself uncertain by up to twofold, the median resistance of three to five clean general boundaries was about 110% in Al, 30% in Cu and 30% in Ni. Against less certain measurements it was about 110% in Ag, 50% in Au and 90% in Mo. In Zn the search gave too few boundaries to compare. Earlier studies by this method missed too, as real boundaries in bulk metals resisted more than the calculated ones. These energies haven't been compared with measurements.", "geometry": {"chosen": "At random, from the boundaries with unlike planes on the two sides that fit a small periodic cell, are turned by over 15° and lie over 10° from a symmetric one. It stands for a general boundary, but isn't a draw from a real film's.", "lower grain": {"plane": "(-1 -4 5 14)", "along_x": "[-1 -4 5 -3]"}, "upper grain": {"plane": "(3 -2 -1 0)", "along_x": "[-1 -4 5 -3]"}, "disorientation_deg": 70, "that_smallest_equivalent_rotation's_axis_from_the_boundary's_normal_deg": 60, "largest_strain_of_either_grain_in_the_plane_percent": 0.25, "r²SCAN_lattice_constants_A": [2.608, 2.608, 4.906]}, "doubts": ["Some of these results are doubtful; see the notes after them."], "energy_J_m2": {"r²SCAN": 0.31, "PBEsol": 0.35, "RPBE": 0.24}, "resistance": {"r²SCAN": {"specific_resistance_fOhm_m2": 0.742, "conductance_per_fOhm_m2": 0.4998, "perfect_crystal's_ballistic_conductance_per_fOhm_m2": {"lower grain": 0.85, "upper grain": 0.745}, "percent_of_channels_reflected": {"lower grain": 41.2, "upper grain": 32.9}, "percent_that_must_reflect_for_want_of_a_channel_at_the_same_wavevector_of_this_cell": {"lower grain": 14.0, "upper grain": 2.0}, "change_in_the_resistance_on_every_other_k_point_percent": -0.9}, "PBEsol": {"specific_resistance_fOhm_m2": 0.68, "conductance_per_fOhm_m2": 0.5265, "perfect_crystal's_ballistic_conductance_per_fOhm_m2": {"lower grain": 0.869, "upper grain": 0.776}, "percent_of_channels_reflected": {"lower grain": 39.4, "upper grain": 32.2}, "percent_that_must_reflect_for_want_of_a_channel_at_the_same_wavevector_of_this_cell": {"lower grain": 13.0, "upper grain": 3.0}, "change_in_the_resistance_on_every_other_k_point_percent": -0.4}, "LAK": {"specific_resistance_fOhm_m2": 0.835, "conductance_per_fOhm_m2": 0.4651, "perfect_crystal's_ballistic_conductance_per_fOhm_m2": {"lower grain": 0.823, "upper grain": 0.706}, "percent_of_channels_reflected": {"lower grain": 43.5, "upper grain": 34.2}, "percent_that_must_reflect_for_want_of_a_channel_at_the_same_wavevector_of_this_cell": {"lower grain": 16.0, "upper grain": 2.0}, "change_in_the_resistance_on_every_other_k_point_percent": -1.1}}, "its_range_across_methods_as_percent_of_their_mean": 20.5, "resistivity_that_one_such_boundary_across_a_line_every_10_nm_would_add_uOhm_cm": {"r²SCAN": 7.42, "PBEsol": 6.8, "LAK": 8.35}, "resistance_over_that_of_a_wall_that_scatters_every_electron_at_random": {"r²SCAN": 0.59, "PBEsol": 0.56, "LAK": 0.63}, "copper_by_the_same_methods": {"of": "the mean of six asymmetric high-angle grain boundaries", "specific_resistance_fOhm_m2": {"r²SCAN": 0.185, "PBEsol": 0.184, "LAK": 0.19}, "this_one's_over_that": {"r²SCAN": 4.0, "PBEsol": 3.7, "LAK": 4.4}}, "another_form_of_this_boundary": {"about": "In r²SCAN, the next form, as the relaxation's mesh ranked them.", "energy_J_m2": 0.32, "specific_resistance_fOhm_m2": 0.758}, "the_boundary": {"about": "In r²SCAN, against the perfect crystal with as many atoms. An atom is disturbed if its dozen or so nearest neighbours lie, as a root mean square, over 0.26 Å from their places on either side.", "repeat's_area_A2": 101.4, "excess_volume_A3_per_A2": 0.14, "disturbed_atoms_per_nm2": 39.5, "thickness_of_their_layer_A": 7.4, "change_in_pairs_within_3.38_A_per_nm2": {"Zn–Zn": -23.7}, "shortest_distances_A": {"Zn–Zn": {"here": 2.44, "in_the_bulk": 2.61}}, "roomiest_hole's_distance_to_its_atoms_A": {"here": 2.2, "in_the_bulk": 1.94}}, "structure": {"repeat_in_the_plane_A": [[8.4661, 0.0, 0.0], [0.0309, 11.9728, 0.0]], "lower_crystal": {"fills_the_heights_below_A": 0.0, "vectors_A": [[-8.4661, 0.0, 0.0], [-0.0309, -11.9728, 0.0], [0.3954, -2.5653, 0.2855]], "atoms_A": [["Zn", 1.937, 8.267, -0.143], ["Zn", 0.924, 9.694, 2.141]]}, "atoms_between_A": [["Zn", 6.588, 3.72, 0.096], ["Zn", 2.285, 5.689, 0.251], ["Zn", 6.987, 1.15, 0.397], ["Zn", 2.71, 3.132, 0.555], ["Zn", 7.403, 10.532, 0.637], ["Zn", 3.163, 0.58, 0.727], ["Zn", 3.547, 9.952, 0.965], ["Zn", 7.781, 7.986, 0.969], ["Zn", 4.043, 7.39, 1.101], ["Zn", 8.199, 5.427, 1.27], ["Zn", 0.182, 2.854, 1.565], ["Zn", 4.307, 4.833, 1.709], ["Zn", 0.603, 0.279, 1.767], ["Zn", 4.741, 2.29, 1.973], ["Zn", 5.22, 11.695, 2.069], ["Zn", 0.955, 9.664, 2.138], ["Zn", 5.547, 9.106, 2.341], ["Zn", 1.353, 7.121, 2.434], ["Zn", 6.014, 6.548, 2.597], ["Zn", 6.492, 3.985, 2.828], ["Zn", 1.767, 4.538, 2.845], ["Zn", 2.27, 1.984, 3.099], ["Zn", 2.666, 11.354, 3.186], ["Zn", 6.86, 1.438, 3.194], ["Zn", 7.242, 10.835, 3.352], ["Zn", 2.951, 8.811, 3.658], ["Zn", 3.43, 6.256, 3.793], ["Zn", 7.5, 8.256, 3.824], ["Zn", 8.058, 5.714, 4.039], ["Zn", 0.052, 3.091, 4.347], ["Zn", 3.971, 3.609, 4.427], ["Zn", 4.379, 1.044, 4.459], ["Zn", 0.437, 0.549, 4.466], ["Zn", 4.702, 10.428, 4.616], ["Zn", 5.08, 7.827, 4.898], ["Zn", 0.546, 10.017, 4.952], ["Zn", 1.094, 7.48, 5.091], ["Zn", 6.347, 4.276, 5.339], ["Zn", 1.763, 4.699, 5.605], ["Zn", 6.538, 0.023, 5.777], ["Zn", 2.45, 11.563, 5.801], ["Zn", 1.799, 2.073, 6.015], ["Zn", 4.256, 5.672, 6.114], ["Zn", 6.614, 9.42, 6.143], ["Zn", 5.418, 2.158, 6.554], ["Zn", 8.04, 5.818, 6.691], ["Zn", 2.135, 9.239, 6.725], ["Zn", 7.963, 3.017, 6.937], ["Zn", 4.358, 10.538, 7.195], ["Zn", 2.057, 6.733, 7.202], ["Zn", 5.902, 7.223, 7.369], ["Zn", 8.476, 10.841, 7.459], ["Zn", 3.34, 3.5, 7.489], ["Zn", 3.297, 0.863, 7.789], ["Zn", 5.899, 4.519, 7.844], ["Zn", 8.326, 8.218, 7.846], ["Zn", 7.02, 0.846, 8.236], ["Zn", 1.136, 4.602, 8.45], ["Zn", 3.75, 8.376, 8.468], ["Zn", 1.048, 1.853, 8.62], ["Zn", 6.205, 9.569, 8.74], ["Zn", 3.751, 5.762, 8.772], ["Zn", 4.986, 2.276, 9.206], ["Zn", 1.702, 9.784, 9.26], ["Zn", 7.531, 6.062, 9.308], ["Zn", 4.788, 11.555, 9.504], ["Zn", 7.478, 3.302, 9.552], ["Zn", 1.552, 7.088, 9.685], ["Zn", 0.065, 11.6, 9.991], ["Zn", 2.79, 3.515, 10.121], ["Zn", 5.449, 7.416, 10.162], ["Zn", 2.566, 0.666, 10.321], ["Zn", 7.987, 8.575, 10.44], ["Zn", 5.362, 4.67, 10.452], ["Zn", 6.498, 1.016, 10.92], ["Zn", 3.464, 8.88, 10.992], ["Zn", 0.704, 4.902, 11.046], ["Zn", 6.173, 10.178, 11.239], ["Zn", 0.566, 2.101, 11.252], ["Zn", 3.257, 6.034, 11.34], ["Zn", 1.558, 10.409, 11.787], ["Zn", 4.396, 2.368, 11.793], ["Zn", 7.116, 6.343, 11.886], ["Zn", 4.15, 11.505, 12.057], ["Zn", 6.973, 3.521, 12.136], ["Zn", 1.243, 7.529, 12.18], ["Zn", 8.019, 11.768, 12.646], ["Zn", 2.343, 3.775, 12.705], ["Zn", 5.096, 7.782, 12.717], ["Zn", 2.145, 0.96, 12.948], ["Zn", 7.723, 8.958, 12.984], ["Zn", 4.909, 4.924, 13.009], ["Zn", 5.981, 1.227, 13.504], ["Zn", 3.123, 9.249, 13.545], ["Zn", 0.293, 5.219, 13.577], ["Zn", 5.736, 10.375, 13.813], ["Zn", 0.117, 2.366, 13.822], ["Zn", 2.889, 6.398, 13.868], ["Zn", 3.962, 2.653, 14.381], ["Zn", 1.112, 10.628, 14.391], ["Zn", 6.711, 6.647, 14.426], ["Zn", 3.758, 11.797, 14.668], ["Zn", 6.547, 3.799, 14.686], ["Zn", 0.851, 7.802, 14.722], ["Zn", 7.576, 0.096, 15.242], ["Zn", 1.92, 4.072, 15.252], ["Zn", 4.708, 8.094, 15.274]], "upper_crystal": {"fills_the_heights_above_A": 15.399, "vectors_A": [[-2.8323, -3.9909, 0.0], [5.6338, -3.9909, 0.0], [-2.0121, 1.4253, 0.8547]], "atoms_A": [["Zn", 5.747, 10.36, 13.832], ["Zn", 4.734, 8.08, 15.257]]}}, "notes_on_the_results": {"doubts": ["The potentials do poorly on this metal. In our first boundary the one that ranks the forms gave only about half of r²SCAN's energy, and in the other four no trial gave a form.", "Only 3 of its trials kept the boundary between two sound grains.", "Fewer than two of the independent searches ended on a form that r²SCAN puts within 0.03 J/m² of this one, so a lower one may well exist.", "Atoms in the middle between the two boundaries lie up to 0.2 Å from the crystal's sites, so the junction is strained where it meets the perfect crystals, and a longer cell may give other values."]}, "run_times": ["r²SCAN relaxation of the bulk, in our DFT code (2 atoms): 10 s on 16 vCPUs (AMD EPYC).", "r²SCAN relaxation of the two strained crystals, in our DFT code (2 atoms): 69 s on 16 vCPUs (AMD EPYC).", "search for the boundary's low forms, on the learned potentials NEP89, PET-MAD-XS and PET-MAD, 3 runs: 1,927 to 2,310 s each on 32 vCPUs (AMD EPYC, Intel Xeon).", "r²SCAN relaxation of a form of the boundary, in our DFT code, 3 runs (210 to 214 atoms): 45 to 67 s each on one H100.", "r²SCAN single points of the grains' perfect crystals, in our DFT code, 2 runs (2 atoms): 8 to 13 s each on one H100.", "r²SCAN single point of the bicrystal, in our DFT code, 2 runs (214 atoms): 79 to 80 s each on one H100.", "PBEsol relaxation of the bulk, in our DFT code (2 atoms): 9 s on one H200.", "PBEsol single point of the bicrystal, in our DFT code (214 atoms): 58 s on one H100.", "PBEsol single points of the grains' perfect crystals, in our DFT code (2 atoms): 13 s on one H100.", "RPBE relaxation of the bulk, in our DFT code (2 atoms): 6 s on one H200.", "RPBE single point of the bicrystal, in our DFT code (214 atoms): 70 s on one H100.", "RPBE single points of the grains' perfect crystals, in our DFT code (2 atoms): 13 s on one H100.", "r²SCAN transmission in our DFT code, 2 runs (318 atoms): 102 to 105 s each on one H100.", "PBEsol transmission in our DFT code (318 atoms): 111 s on one H100.", "LAK transmission in our DFT code (318 atoms): 200 s on one H100."]}